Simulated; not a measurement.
{"formula": "Cs3Pr2PmS6", "space_group": "C2/m", "property": "point defect", "of": {"defect": "S vacancy", "site": ["S", "4i", 0.2336, 0, 0.6893]}, "method": {"name": "DD-RSH-CAM supercell at one k-point, with the atoms held where r²SCAN+rVV10 left them after a search in PBEsol, and corrected for its size", "program": "VASP 6.6.1, with our DFT code for the band gap and the permittivities, and pydefect 0.10.1 for the correction", "known_error": "Seven anion vacancies' levels were 0.2 eV from measured ones on average."}, "notes": ["The remaining notes are on the crystal's structure and ground state.", "Pr and Pm are calculated as trivalent, with their 4f electrons held in the core, so those moments and levels are left out. Their PAW files are pslibrary's, regenerated with an added f projector that was set by agreement with VASP.", "The gap in r²SCAN+rVV10 is usually too narrow, but the 4f levels that are left out, above all Pr's and Tb's, can really lie inside a wide gap, and make the real one narrower still."], "caution": "Some of these results are doubtful; see the notes after them.", "structure": {"cell": {"a": 7.309, "b": 12.66, "c": 8.42, "beta": 106.81}, "sites": [["Cs", "2a", 0, 0, 0], ["Cs", "4g", 0, 0.3327, 0], ["Pr", "4h", 0, 0.1667, 0.5], ["Pm", "2d", 0, 0.5, 0.5], ["S", "4i", 0.2336, 0, 0.6893], ["S", "8j", 0.2278, 0.3352, 0.6891]], "relaxed_in": "r²SCAN+rVV10", "starting_structure": "a calculated one from the Alexandria database"}, "values": {"host_band_gap_eV": 3.71, "stable_charges": [2, 1, 0], "further_charges_may_be_stable": true, "transition_levels": [{"charges": "+2/+1", "above_valence_band_eV": 2.73, "below_conduction_band_eV": 0.97}, {"charges": "+1/0", "above_valence_band_eV": null, "below_conduction_band_eV": null}]}, "ground_state": {"method": "r²SCAN+rVV10", "program": "our DFT code", "energy_above_hull_meV_per_atom": 3, "magnetic_order_without_4f_moments": "none"}, "notes_on_the_results": {"notes": ["Charges from +2 to 0 were calculated, in a supercell of 48 atoms whose images lie 11.9 Å apart. There, at one mean-value k-point, away from Γ, VASP relaxed six defect structures with PBEsol, and then, with r²SCAN+rVV10, the best at each charge that the defect held. A relaxation stops, often at its first step in the second functional, once it is predicted to gain under 4 meV more in the first or 8 meV in the second, and that gain is counted. One that runs out of steps may have up to 50 meV left. The size correction (after Kumagai and Oba) uses a static permittivity of 8.7 to 14.4 by axis. Of two sites it is on the one that is lowest at a charge of +2, by 0.01 eV in PBEsol. Its other charges were started only there, and on another site its levels may differ.", "VASP then ran DD-RSH-CAM on three of the defect's structures and on the perfect cell, with the atoms held. Those are the states that were stable in r²SCAN or might become so, and the hybrid hasn't tested any other charge. The valence-band top is the perfect cell's highest level, moved by r²SCAN's step from its k-point to the true top, and the gap of 3.7 eV is DD-RSH-CAM's by our DFT code. The 4f electrons of Pr and Pm are held in the core, so any band edge, level or trapping that they would bring is left out. DD-RSH-CAM's share of exact exchange falls from 100% at short range to 21% at long range, which is the inverse of the crystal's electronic permittivity, and is half way between at 0.4 Å.", "A carrier that is widely spread in r²SCAN isn't shown to be localised in the hybrid. In so small a cell its exchange with itself and the size correction then make its level too deep, so that isn't settled.", "As the Fermi level rises through the gap, the defect's charge goes from +2 to +1, then 0. (+2/+1) lies 2.73 eV above the valence-band top and 0.97 eV below the conduction-band bottom. (+1/0) isn't settled, and came out 3.57 eV above the valence-band top and 0.14 eV below the conduction-band bottom. No negative state was found to be stable in the gap.", "Counting from the valence-band top, the study from r²SCAN+rVV10's energies, in HSE06's gap of 3.0 eV, has (+2/+1) at 1.97 eV; (+1/0) not settled. That puts (+2/+1) 1.04 eV below HSE06's conduction-band bottom.", "At a charge of +2, its nearest Pm (at first 2.85 Å away) moves about 0.3 Å outwards, and its 2 nearest Pr (at first 2.89 Å away) move about 0.3 Å outwards. At a charge of +1, with one unpaired electron and 72% of the atoms' spin on one Pm and two Pr, its nearest Pm (at first 2.85 Å away) moves about 0.15 Å outwards, and its 2 nearest Pr (at first 2.89 Å away) move about 0.1 Å outwards. At a charge of 0, its nearest Pm (at first 2.85 Å away) moves about 0.1 Å outwards, and its 2 nearest Pr (at first 2.89 Å away) move about 0.05 Å outwards.", "At a charge of +2, DD-RSH-CAM leaves a force of 0.8 eV/Å, net of any in the perfect cell, on an atom, so that state might gain up to some tenths of an eV by relaxing.", "No run was made at a negative charge, since the search stops where PBEsol shows no level of the defect's own for more electrons, so such a state isn't ruled out."]}, "run_times": {"this_property": ["Our DFT code, r²SCAN DFPT permittivity and Born charges with their ground state (12 atoms, 45 k-points, 288-point k-mesh for the field's response in a reduced basis, 336-point k-mesh for the sum of the electric susceptibility): 6.0 min on 16 vCPUs (Intel Xeon).", "Our DFT code, RPA@r²SCAN dielectric matrix at one q-point with its ground state (12 atoms, 3 k-points, 1,556 empty bands, 150 eV screening cutoff): 25 s on 16 vCPUs (AMD EPYC).", "Our DFT code, DD-RSH-CAM single point (12 atoms, 30 k-points): 2.3 min on 16 vCPUs (Intel Xeon).", "Our DFT code, DD-RSH-CAM's screened stand-in single point with band energies (12 atoms, 30 k-points, bands at 5 k-points): 2.2 min on 16 vCPUs (AMD EPYC).", "Our DFT code, r²SCAN single point, 2 runs (12 atoms): 15 s (30 k-points) and 28 s (100 k-points) on 4 vCPUs (Intel Xeon).", "Our DFT code, r²SCAN single point with band energies, 2 runs (12 atoms, 30 k-points): 12 s (bands at 77 k-points) and 14 s (bands at 51 k-points) on 16 vCPUs (Intel Xeon).", "Our DFT code, r²SCAN single point with band energies, 2 runs (12 atoms): 18 s (48 k-points, bands at 4 k-points) and 29 s (30 k-points, bands at 36 k-points) on 4 vCPUs (Intel Xeon).", "Our DFT code, HSE06 single point with band energies (12 atoms, 30 k-points, bands at 5 k-points): 2.4 min on 16 vCPUs (AMD EPYC).", "Our DFT code, r²SCAN DFPT Γ-point phonons, permittivity and Born charges with their ground state (12 atoms, 45 k-points, 288-point k-mesh for the field's response in a reduced basis, 336-point k-mesh for the sum of the electric susceptibility): 4.1 min on 16 vCPUs (AMD EPYC).", "pydefect, finite-size charge corrections, 8 runs: 1 to 2 s each on 4 vCPUs, summing to 14 s.", "Its runs, timed or not, include those on the perfect crystal, and the semilocal search for the defect's structures."]}}